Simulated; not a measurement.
{"formula": "LaP3O9", "space_group": "C222_1", "property": "orbital make-up of the electronic states", "method": {"name": "r²SCAN, with Löwdin's projections of the states", "program": "our DFT code", "known_error": "In our tests on 61 crystals, our DFT code and VASP agreed within 0.05 eV on a centre and 1 point on a share nine times in ten, but another choice of orbitals often changes a share by 10 to 60% of itself, and typically moves a centre by 0.1 eV, or by 0.3 for an early metal's d and 0.7 for a metal's p."}, "notes": ["Our DFT code projects the states on free atoms' orbitals, made orthogonal by Löwdin's method, and our own script averages over energy, so counts and shares are approximate.", "A shell's centre is the mean energy of the middle 80% of its filled states, over all its element's atoms, and its marks are the means around their 10% and 90% points. Its count includes its share of the bonds, so a formally empty shell has one too.", "Energies are from the valence-band top, and states are counted down to −12 eV. A shell may have gaps between its marks, so its centre is a mean and needn't be a level. Weight in a distant band can pull a mark far out, and the centre too.", "The shares of the highest filled and the lowest empty state are means over any states that are degenerate with them. Those within 0.3 eV can differ, since a flatter band nearby can outweigh that state.", "The rest of the states lies in shells that aren't named, such as most elements' outer s, or in no orbital, as between the atoms. Most metals' empty p shells aren't projected on, so their neighbours' counts and shares take in part of that weight.", "The d shell of La is wide enough to take in part of the neighbours' states, so its weight in the filled states can be too high.", "The f shell of La is empty in the free atom, so its count is mixed in from other states, and its weight in the filled states depends much on the projection.", "r²SCAN puts the empty f levels of La too low, so their share of the lowest empty states can be too high.", "The remaining notes are on the crystal's structure and ground state.", "The gap in r²SCAN is typically 20 to 30% too narrow, by our tests."], "caution": "Some of these results are doubtful; see the notes after them.", "values": {"filled_shells": {"La 5d": {"electrons_per_atom": 1.0, "centre_eV": -3.6, "lower_mark_eV": -6.0, "upper_mark_eV": -1.2}, "La 4f": {"electrons_per_atom": 0.2, "centre_eV": -2.41, "lower_mark_eV": -5.3, "upper_mark_eV": -0.6}, "P 3p": {"electrons_per_atom": 1.1, "centre_eV": -5.8, "lower_mark_eV": -10.2, "upper_mark_eV": -2.0}, "O 2p": {"electrons_per_atom": 4.9, "centre_eV": -2.9, "lower_mark_eV": -7.1, "upper_mark_eV": -0.7}}, "shares_within_0.3_eV_of_the_valence_band_top_percent": {"O 2p": 97, "P 3p": 1, "the rest": 2}, "shares_within_0.3_eV_of_the_conduction_band_bottom_percent": {"La 4f": 97, "La 5d": 1, "O 2p": 1, "the rest": 1}, "shares_of_the_highest_filled_state_percent": {"O 2p": 97, "P 3p": 1, "the rest": 2}, "shares_of_the_lowest_empty_state_percent": {"La 4f": 96, "La 5d": 2, "P 3p": 1, "the rest": 1}}, "structure": {"cell": {"a": 8.678, "b": 11.316, "c": 7.424}, "sites": [["La", "4a", 0.1266, 0, 0], ["P", "4a", 0.7474, 0, 0], ["P", "8c", 0.0076, 0.3262, 0.4511], ["O", "4b", 0, 0.3768, 0.25], ["O", "8c", 0.023, 0.1976, 0.0436], ["O", "8c", 0.1383, 0.3917, 0.9598], ["O", "8c", 0.1501, 0.3726, 0.5356], ["O", "8c", 0.1565, 0.0194, 0.6658]], "relaxed_in": "r²SCAN", "starting_structure": "a measured one from the Crystallography Open Database"}, "ground_state": {"method": "r²SCAN", "program": "our DFT code", "energy_above_hull_meV_per_atom": 0, "magnetic_order": "none"}, "notes_on_the_results": {"notes": ["What a shell has below the lowest energy that is counted, as in the 2s bands of N, O and F, is left out, so its count can be short. That limit may run through a band here, so the marks and centres of P 3p may depend on it.", "The remaining notes are on the crystal's structure and ground state.", "Learned potentials relaxed some other structures of this formula and put them higher, and DFT didn't calculate them, so one may still be lower."]}, "run_times": {"this_property": ["Our DFT code, r²SCAN single point with density of states (26 atoms, 4×4×4 k-mesh, 8×8×8 k-mesh for the density of states): 57 s on 16 vCPUs (AMD EPYC)."]}}